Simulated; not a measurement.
{"formula": "Rb2TcCl6", "space_group": "I4/mmm", "property": "magnetocrystalline anisotropy and orbital moments", "method": {"name": "r²SCAN with spin–orbit coupling, in the projected form, by second variation", "program": "dft", "known_error": "On insulators with first-row d³ or high-spin d⁵ ions in our tests, it missed the measured anisotropy by up to 0.35 meV per magnetic atom. On eight of those in the DFT code, second variation missed by up to 0.13 meV, which was half of that crystal's measured value, and gave the wrong sign for one with a tiny anisotropy. r²SCAN has no unique form for spins that can tilt. On 60 random magnets with small cells, in the DFT code but with older PAW data and coarser k-meshes, the spin–orbit part in its multicollinear form, which we trust less, differed from the projected form's by a median of 21%, and had the other sign for 6. In the projected form, second variation came within 10% of self-consistent runs for 56 of the 58 of those that had both."}, "notes": ["With 4d and 5d ions we have set three insulators against measurements, whose sizes are uncertain by a factor of two or three. For SrRu₂O₆ and NaOsO₃ r²SCAN gave the measured easy axis, but a smaller size, by up to about five times, or fifteen with canting left out. For (NH₄)₂ReF₆, with rubidium standing in for its ammonium, it gave about twice the size that a powder's susceptibility suggests, and the other sign.", "The anisotropy is for 0 K, and includes the dipolar energy. We haven't tested the orbital moments against measurements.", "An element's sites are numbered as they come in the structure.", "The remaining notes are on the crystal's structure and ground state.", "Without a U, the gap in r²SCAN+rVV10 of a compound with moments on an open d shell can be several times too narrow.", "r²SCAN+rVV10 can choose the wrong magnetic order, or give one to a crystal that really has none."], "caution": "Some of these results are doubtful; see the notes after them.", "structure": {"cell": {"a": 6.977, "c": 9.846}, "sites": [["Rb", "4d", 0, 0.5, 0.25], ["Tc", "2a", 0, 0, 0], ["Cl", "4e", 0, 0, 0.2398], ["Cl", "8h", 0.2393, 0.2393, 0]], "relaxed_in": "r²SCAN+rVV10", "starting_structure": "a calculated one from the Open Quantum Materials Database"}, "values": {"anisotropy_constant_MJ_per_m3": 0.0088, "anisotropy_energy_meV_per_magnetic_atom": 0.013, "easy_axis": "c", "direction_is_clear_of_the_known_error": false, "orbital_moments_μB": {"spins along c": {"Tc": -0.019, "Cl1": 0.0, "Cl2": 0.005}, "spins along a": {"Tc": -0.019, "Cl1": 0.005, "Cl2": 0.003}}}, "ground_state": {"method": "r²SCAN+rVV10", "program": "dft", "energy_above_hull_meV_per_atom": 0, "magnetic_order": "antiferromagnetic"}, "notes_on_the_results": {"notes": ["In the calculated order, spins are opposed in 2/3 of the Tc–Tc pairs at 6.97 Å and in none at 9.85 Å. The real crystal's pattern can be another.", "Spin–orbit coupling is added to the collinear state by second variation. In r²SCAN the spin moments within atomic spheres are Tc ±2.07, Cl1 ±0.04, Cl2 ±0.05 μB. Without spin–orbit coupling, and on a rough k-mesh, the gap is about 2.0 eV.", "The easy axis comes out as c. Spins at right angles to it, along a, cost 0.0132 meV per magnetic atom more, so K = 0.0088 MJ/m³. K is less than semilocal functionals usually miss by in an insulator, so which direction is easier isn't settled.", "In meV per magnetic atom, the energy along a less that along c is made of +0.0198 from spin–orbit coupling in second variation and −0.0066 from the dipolar fields between the atoms (without a sample's shape). Half the change in each element's spin–orbit energy is Rb +0.0002, Tc +0.0216, Cl −0.0023. That splits what two elements cause together equally between them, and would add up to the first part if second order were exact.", "Orbital moments are means over a site's atoms, projected on orthogonalised (Löwdin) atomic orbitals, in second variation, and positive where parallel to the atom's spin.", "The dipolar part is summed over the spin density of the run without spin–orbit coupling. It leaves out each atom's field on itself, taking an atom to be all the points that lie nearest to it.", "In its projected form, r²SCAN sees the spin density only along the direction that is being tested, so a tilt of the spins away from that direction has no exchange field.", "The finest k-mesh has 256 points, with a smearing of 0.05 eV. The directions are compared by their free energies at that smearing. The PAW data and the cutoff, of 528 eV, are the defaults of the DFT code.", "The remaining notes are on the crystal's structure and ground state.", "The crystal's structure is within 0.1 Å of space group Fm-3m.", "The crystal's relaxation began in space group I4/m with 9 atoms in the primitive cell, and ended within 0.03 Å of the higher symmetry of space group I4/mmm."]}, "run_times": {"this_property": ["r²SCAN single point (18 atoms, 32 k-points, spin-polarised): 12 s on 4 vCPUs (Intel Xeon).", "NumPy and SciPy, dipolar sum over the spin density: 9 s on 4 vCPUs (Intel Xeon).", "r²SCAN single point with force-theorem magnetic anisotropy, continued from the converged state, 2 runs (18 atoms, 32 k-points, spin-polarised): 47 s and 94 s (256-point k-mesh for the non-self-consistent bands) on 4 vCPUs (Intel Xeon).", "Together these used 11 vCPU-minutes."]}}